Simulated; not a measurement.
{"formula": "Cu3SnP7", "space_group": "P2_1/m", "property": "relaxed structure and formation energy", "method": {"name": "r²SCAN", "program": "dft", "known_error": "On compounds other than oxides and halides in our tests, it missed measured formation enthalpies by 0.06 eV per atom and volumes by 1.6% on average. Its competing phases and elements may have used any of our builds. Put on one zero, their energies agreed within 0.13 meV per atom in nine of ten, but about one magnetic run in fifty ended in another state."}, "notes": ["A learned potential took the relaxation's first steps, and DFT finished it. No distortion of lower symmetry was looked for, except any that an order of spins or orbitals brings, so the crystal may be unstable against one.", "The values with spin–orbit coupling rest on a further run, with no atom moved. All the others leave it out.", "The hull is built from a list of measured and predicted phases of these elements, in the same method. Most of those were relaxed by a learned potential and then loosely by DFT, which in a few left the potential's cell as it was.", "In our tests the cohesive energies of 22 transition metals missed by 0.4 eV per atom on average, and a compound carries its elements' errors in proportion.", "A label such as Cu1 counts that element's sites, in the structure's order.", "The formation energy is relative to fcc Cu, grey Sn and black P (measured enthalpies usually start from red P or else from white P, which lies higher).", "Our list of phases has no other structure of this formula, so none was compared."], "caution": "Some of these results are doubtful; see the notes after them.", "structure": {"cell": {"a": 6.202, "b": 10.752, "c": 6.148, "beta": 108.74}, "sites": [["Cu", "2e", 0.1811, 0.25, 0.3898], ["Cu", "4f", 0.1888, 0.0935, 0.8153], ["Sn", "2e", 0.5269, 0.25, 0.7888], ["P", "2e", 0.7982, 0.25, 0.2239], ["P", "4f", 0.1961, 0.5882, 0.299], ["P", "4f", 0.3, 0.0942, 0.2075], ["P", "4f", 0.3277, 0.5744, 0.6739]], "relaxed_in": "r²SCAN", "before_relaxation": {"source": "a guess, made by putting other elements into another crystal's structure, and relaxing or resizing it with learned potentials", "space_group": "P2_1/m", "cell": {"a": 6.164, "b": 10.865, "c": 6.258, "beta": 109.3}, "sites": [["Cu", "2e", 0.166, 0.25, 0.3363], ["Cu", "4f", 0.1814, 0.0804, 0.8225], ["Sn", "2e", 0.4966, 0.25, 0.7715], ["P", "2e", 0.7832, 0.25, 0.2093], ["P", "4f", 0.2064, 0.5931, 0.3053], ["P", "4f", 0.2994, 0.0875, 0.2059], ["P", "4f", 0.3265, 0.5759, 0.675]]}}, "values": {"formation_energy_eV_per_atom": -0.154, "energy_above_hull_meV_per_atom": 18, "cohesive_energy_eV_per_atom": 3.67, "band_gap_eV": 0.69, "gap_is_direct": false, "least_direct_gap_eV": 0.76, "density_g_per_cm3": 4.5, "volume_Å3_per_atom": 17.65, "magnetic_order": "none", "formation_energy_with_spin_orbit_eV_per_atom": -0.153, "band_gap_with_spin_orbit_eV": 0.69, "least_direct_gap_with_spin_orbit_eV": 0.76, "dimensions_of_bonding": 3, "is_polar": false, "nearest_neighbours_Å": {"P–P": 2.19, "Cu–P": 2.26, "Sn–P": 2.62}, "neighbours": {"Cu1 and Cu2": "3 P at 2.26 to 2.29 Å and 1 Sn at 2.69 to 2.73 Å [CuP₃, with angles of 95 to 112°]", "Sn": "3 P (2 at 2.62 and 1 at 2.66 Å) and 3 Cu (1 at 2.69 and 2 at 2.73 Å)", "P1 and P2": "2 P at 2.19 to 2.21 Å, 1 Cu at 2.26 Å and 1 Sn at 2.62 to 2.66 Å", "P3": "2 P at 2.19 and 2.20 Å and 2 Cu at 2.27 and 2.28 Å", "P4": "3 P (1 at 2.19, 1 at 2.20 and 1 at 2.21 Å) and 1 Cu at 2.29 Å"}, "shortest_distances_of_other_pairs_Å": {"Cu–Cu": 3.1}, "lowest_mixture_of_other_formulas": [{"formula": "Cu4SnP10", "space_group": "R3m", "share_of_atoms": 0.938, "formation_energy_eV_per_atom": -0.179, "structure_is_from": "the Materials Project"}, {"formula": "Cu2P", "space_group": "Fm-3m", "share_of_atoms": 0.034, "formation_energy_eV_per_atom": -0.123, "structure_is_from": "Alexandria"}, {"formula": "Sn", "share_of_atoms": 0.028}], "energy_above_that_mixture_meV_per_atom": 18}, "notes_on_the_results": {"notes": ["With a gap as narrow as this crystal's, r²SCAN can put the wrong valley lowest, as it does in Ge.", "Through its 3 P, Cu1 shares corners with 2 Cu (Cu–P–Cu 119°) and 1 Sn. Through its 3 P, Cu2 shares corners with 1 Cu (Cu–P–Cu 119°) and 1 Sn. Through its 3 P, Sn shares corners with 3 Cu.", "No moments survive from a start with parallel spins.", "The band gap is indirect, from a point near k = (0.33, 0, −0.52) to the zone-boundary point k = (0.5, 0, −0.5). At their nearest, the two edges' k-points lie 0.19 Å⁻¹ apart. The least direct gap lies at a point near k = (0.39, 0, −0.52). Here k is in the reciprocal axes of the conventional cell.", "At its size, the gap in r²SCAN is typically 20 to 40% too narrow, by our tests, and can be under half the real one."]}, "run_times": {"relaxation_and_ground_state": ["The learned potential PET-MAD, first guess at the structure, which DFT may not use (22 atoms): 12 s on 4 vCPUs (AMD EPYC).", "r²SCAN single point, 3 runs (22 atoms): from 10 s (32 k-points, spin-polarised) to 15 s (108 k-points) on 16 vCPUs, summing to 38 s.", "r²SCAN single point (22 atoms, 32 k-points): 23 s on 4 vCPUs (Intel Xeon).", "r²SCAN relaxation (22 atoms, 48 k-points, 9 steps): 37 s on 16 vCPUs (Intel Xeon).", "r²SCAN single point with band energies, 4 runs (22 atoms, 60 k-points): from 11 s (bands at 53 k-points) to 29 s (bands at 60 k-points) on 16 vCPUs, summing to 67 s.", "r²SCAN+SOC single point with band energies (22 atoms, 32 k-points, bands at 15 k-points): 51 s on 16 vCPUs (Intel Xeon).", "Together these used 54 vCPU-minutes."]}}